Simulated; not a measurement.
{"formula": "SrCaPtZn", "space_group": "Amm2", "property": "relaxed structure and formation energy", "method": {"name": "r²SCAN", "program": "our DFT code", "known_error": "On alloys and other crystals with few anions or none in our tests, it missed measured formation enthalpies by 0.05 eV per atom and volumes by 1.5% on average. Its competing phases and elements may have used any of our builds. Put on one zero, their energies agreed within 0.13 meV per atom in nine of ten, but about one magnetic run in fifty ended in another state."}, "notes": ["A learned potential took the relaxation's first steps, and DFT finished it. No distortion of lower symmetry was looked for, except any that an order of spins or orbitals brings, so the crystal may be unstable against one.", "The values with spin–orbit coupling rest on a further run, with no atom moved. All the others leave it out. In our tests on six compounds, our DFT code and VASP differed by 0.01 eV per atom on average in the coupling's effect on the formation energy.", "The hull is built from a list of measured and predicted phases of these elements, in the same method. Most of those were relaxed by a learned potential and then loosely by DFT, which in a few left the potential's cell as it was.", "In our tests the cohesive energies of 22 transition metals missed by 0.4 eV per atom on average, and a compound carries its elements' errors in proportion.", "The states at the Fermi level are averaged over about 0.1 eV.", "The formation energy is relative to fcc Sr (ferromagnetic in r²SCAN, unlike the real metal; the moments lower that metal by about 8 meV per Sr atom), fcc Ca, fcc Pt and hcp Zn.", "Our list of phases has no other structure of this formula, so none was compared."], "values": {"formation_energy_eV_per_atom": -0.651, "energy_above_hull_meV_per_atom": 23, "cohesive_energy_eV_per_atom": 3.41, "band_gap_eV": 0.0, "states_at_fermi_level_per_eV_per_atom": 0.56, "unenhanced_sommerfeld_coefficient_mJ_per_K2_per_mol_of_atoms": 1.31, "density_g_per_cm3": 6.08, "volume_Å3_per_atom": 26.49, "magnetic_order": "none", "formation_energy_with_spin_orbit_eV_per_atom": -0.627, "band_gap_with_spin_orbit_eV": 0.0, "states_at_fermi_level_with_spin_orbit_per_eV_per_atom": 0.56, "dimensions_of_bonding": 3, "is_polar": true, "nearest_neighbours_Å": {"Pt–Zn": 2.54, "Ca–Zn": 3.05, "Sr–Pt": 3.21}, "neighbours": {"Sr": "3 Pt (2 at 3.21 and 1 at 3.22 Å), 4 Zn at 3.25 Å and 6 Ca (2 at 3.85 and 4 at 3.91 Å)", "Ca": "3 Zn (2 at 3.05 and 1 at 3.45 Å), 4 Pt at 3.19 Å and 6 Sr (2 at 3.85 and 4 at 3.91 Å)", "Pt": "2 Zn at 2.54 Å (118° apart), 4 Ca at 3.19 Å and 3 Sr (2 at 3.21 and 1 at 3.22 Å)", "Zn": "2 Pt at 2.54 Å (118° apart), 3 Ca (2 at 3.05 and 1 at 3.45 Å) and 4 Sr at 3.25 Å"}, "lowest_mixture_of_other_formulas": [{"formula": "Sr2PtZn", "space_group": "P2_1/m", "share_of_atoms": 0.5, "formation_energy_eV_per_atom": -0.639, "structure_is_by_analogy": true}, {"formula": "Ca3Pt2Zn2", "space_group": "Pbcm", "share_of_atoms": 0.273, "formation_energy_eV_per_atom": -0.776, "structure_is_by_analogy": true}, {"formula": "Ca7Pt3", "space_group": "Pnma", "share_of_atoms": 0.156, "formation_energy_eV_per_atom": -0.769, "structure_is_by_analogy": true}, {"formula": "CaZn2", "space_group": "Imma", "share_of_atoms": 0.07, "formation_energy_eV_per_atom": -0.318, "structure_is_from": "the Materials Project"}], "energy_above_that_mixture_meV_per_atom": 23}, "structure": {"cell": {"a": 4.35, "b": 4.365, "c": 11.163}, "sites": [["Sr", "2a", 0, 0, 0], ["Ca", "2b", 0.5, 0, 0.2846], ["Pt", "2a", 0, 0, 0.7113], ["Zn", "2b", 0.5, 0, 0.5939]], "relaxed_in": "r²SCAN", "before_relaxation": {"source": "a calculated one from the Alexandria database", "space_group": "Amm2", "cell": {"a": 4.35, "b": 4.394, "c": 11.267}, "sites": [["Sr", "2a", 0, 0, 0], ["Ca", "2b", 0.5, 0, 0.2846], ["Pt", "2a", 0, 0, 0.7136], ["Zn", "2b", 0.5, 0, 0.5905]]}}, "notes_on_the_results": {"notes": ["No lower state came from starting with parallel spins."]}, "run_times": {"relaxation_and_ground_state": ["The learned potential PET-MAD, first guess at the structure, which DFT may not use (4 atoms): 14 s on 4 vCPUs (AMD EPYC).", "Our DFT code, r²SCAN single point, 4 runs (4 atoms): from 6 s (288 k-points, light settings) to 16 s (120 k-points, spin-polarised) on 4 vCPUs (AMD EPYC), summing to 41 s.", "Our DFT code, r²SCAN relaxation (4 atoms, 420 k-points, 5 steps): 19 s on 4 vCPUs (AMD EPYC).", "Our DFT code, r²SCAN relaxation (4 atoms, 2,112 k-points, 6 steps): 35 s on 16 vCPUs (AMD EPYC).", "Our DFT code, r²SCAN single point with band energies (4 atoms, 400 k-points, bands at 351 k-points): 20 s on 4 vCPUs (AMD EPYC).", "Our DFT code, r²SCAN single point with density of states (4 atoms, 1,664 k-points): 10 s on 16 vCPUs (AMD EPYC).", "Our DFT code, r²SCAN+SOC single point with density of states (4 atoms, 1,664 k-points): 27 s on 16 vCPUs (AMD EPYC).", "Together these used 25 vCPU-minutes."]}}